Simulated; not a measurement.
{"formula": "MoRh4", "space_group": "I4/m", "property": "plasma frequency and Fermi velocity", "method": {"name": "r²SCAN", "program": "The DFT code and BoltzTraP2 26.3.1", "known_error": "In our tests on 28 metals, its plasma frequencies missed the measured ones by 13% in the median and were mostly too high, most of all in the magnets Fe and FeSn, at 1.7 and 2.6 times the measured."}, "notes": ["BoltzTraP2 interpolated the bands from 3162 irreducible k-points. The sums over the Fermi surface are at 300 K, without spin–orbit coupling. The plasma frequency is Drude's, unscreened. All electrons are taken to have one mean free path λ, which isn't calculated. Correlations that make electrons heavier are left out."], "values": {"plasma_frequency_eV": 5.39, "rms_fermi_velocity_1e5_m_per_s": 3.77, "resistivity_times_mean_free_path_1e-16_ohm_m2": 7.23, "lowest_plasma_frequency_eV": 5.2, "highest_plasma_frequency_eV": 5.48, "resistivity_times_mean_free_path_along_best_axis_1e-16_ohm_m2": 7.17, "resistivity_times_mean_free_path_along_worst_axis_1e-16_ohm_m2": 7.26}, "structure": {"cell": {"a": 6.045, "c": 3.836}, "sites": [["Mo", "2a", 0, 0, 0], ["Rh", "8h", 0.2024, 0.3962, 0]], "relaxed_in": "r²SCAN", "starting_structure": "a calculated one from the Alexandria database"}, "ground_state": {"method": "r²SCAN", "program": "dft", "energy_above_hull_meV_per_atom": 76, "magnetic_order": "none"}, "notes_on_the_results": {"notes": ["The plasma frequency is 5.48 eV in the ab plane and 5.20 along c, with a root mean square of 5.39. On their own k-mesh, these sums have 1.10 states per eV and atom at the Fermi level.", "The resistivity times λ is 7.26 × 10⁻¹⁶ Ω m² in the ab plane and 7.17 along c, with a harmonic mean of 7.23."]}, "run_times": {"this_property": ["r²SCAN single point with band energies, 5 runs (5 atoms, 640 k-points): from 8 s (bands at 320 k-points) to 17 s (bands at 395 k-points) on 4 vCPUs, summing to 55 s.", "r²SCAN single point with band energies, 3 runs (5 atoms, 640 k-points): from 9 s to 19 s (both of those: bands at 1,581 k-points) on 16 vCPUs, summing to 40 s.", "BoltzTraP2, band interpolation and Boltzmann transport, 4 runs (5 atoms, 7 bands): from 8 s (168 irreducible k-points) to 78 s (3,162 irreducible k-points) on 4 vCPUs (AMD EPYC), summing to 1.8 min.", "Together these used 22 vCPU-minutes."]}}